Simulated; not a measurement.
{"formula": "Mg2Ge", "space_group": "Fm-3m", "property": "relaxed structure and ground state", "method": {"name": "r²SCAN+D3", "program": "dft", "in_general": "The crystal is relaxed with density functional theory in a plane-wave PAW code, using r²SCAN+D3, with spin. That is r²SCAN, a meta-GGA functional, with the D3(BJ) correction for dispersion forces. DFT starts from a learned potential's guess (PET-MAD or PET-OMat) where that lies near the starting structure, and from the starting structure too where the guess goes far. A few collinear magnetic orders are tried wherever a moment survives, and the relaxation keeps the starting symmetry unless such an order lowers it. All this is at 0 K, for perfectly ordered crystals, without zero-point energy, spin–orbit coupling or a Hubbard U. D3 adds an attraction between pairs of atoms, whose strength goes by their elements and their numbers of neighbours. It is used with Becke–Johnson damping and without its three-body term. D4 has one, but its pair terms differ too, since they depend on charges and have other fitted numbers. In the binding between layers, chains or molecules, that difference outweighed the triples in about half of 38 crystals that we compared. For some elements the pairs' strength can change abruptly with the number of neighbours, which put steps of up to 75 meV per atom in the energies of their measured crystals as we scaled the cells. Such steps turned up with Cr, Mn, Fe, Co, Ni, Ge, Mo, Tc, Ru, Pd, In, Sn, W, Re, Tl and Pb, though seldom with some of them."}, "notes": ["The dispersion term of r²SCAN+D3 can change abruptly with an atom's number of neighbours. As we scaled measured crystals' cells, this put steps of up to 5 meV per atom in the energies of some with Ge. We didn't check this crystal or its elements' references for such a step. One could make its cell and energy wrong."], "values": {"volume_Å3_per_atom": 21.09, "density_g_per_cm3": 3.18, "formation_energy_eV_per_atom": -0.358, "band_gap_eV": 0.42, "least_direct_gap_eV": 1.79, "magnetic_order": "none"}, "structure": {"cell": {"a": 6.326}, "sites": [["Mg", "8c", 0.25, 0.25, 0.25], ["Ge", "4a", 0, 0, 0]], "relaxed_in": "r²SCAN+D3", "starting_structure": "a measured one from the Crystallography Open Database", "before_relaxation": {"space_group": "Fm-3m", "cell": {"a": 6.378}, "sites": [["Mg", "8c", 0.25, 0.25, 0.25], ["Ge", "4a", 0, 0, 0]]}}, "measured": ["Measured at an unlisted temperature: a = 6.378 Å (Wyckoff, Crystal Structures, volume 1, 1963; COD 9009014). That cell is probably in the old kX units, and so may be 0.2% too short. The relaxed volume is 2.4% smaller."], "notes_on_the_results": {"notes": ["Relaxed Mg₂Ge: space group Fm-3m, 3 atoms in the primitive cell, 21.09 Å³ per atom, 3.18 g/cm³", "Neighbours: Mg has 4 Ge at 2.74 Å and 6 Mg at 3.16 Å. Ge has 8 Mg at 2.74 Å [cube].", "Formation energy: −0.358 eV per atom, from hcp Mg (space group P6_3/mmc) and Ge (space group Fd-3m).", "Magnetism: no moments survive from a start with parallel spins.", "Band gap (r²SCAN+D3): 0.42 eV, indirect, from Γ to X. The least direct gap is 1.79 eV, at Γ."]}, "run_times": {"this_calculation": ["The learned potential PET-MAD, first guess at the structure, which DFT may not use (3 atoms): 15 s on 4 vCPUs (AMD EPYC).", "r²SCAN+D3 single point, 2 runs (3 atoms): 2 s (5×5×5 k-mesh, spin-polarised) and 4 s (9×9×9 k-mesh) on 4 vCPUs (Intel Xeon).", "r²SCAN+D3 relaxation (3 atoms, 7×7×7 k-mesh, 4 steps): 4 s on 4 vCPUs (Intel Xeon).", "r²SCAN+D3 single point with band energies, 3 runs (3 atoms, 7×7×7 k-mesh): from 1 s (bands at 12 k-points) to 3 s (bands at 11 k-points) on 4 vCPUs (Intel Xeon), summing to 6 s.", "s-dftd3, D3 dispersion energies at several volumes (3 atoms): 2 s on 4 vCPUs (AMD EPYC).", "Together these used 2.2 vCPU-minutes."]}}